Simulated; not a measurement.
{"formula": "EuNi2Si2N", "space_group": "I4/mmm", "property": "Bader charges", "method": {"name": "r²SCAN, with Bader's analysis of the density", "program": "our DFT code", "known_error": "In our tests on over 100 crystals, our DFT code's and VASP's mean charges of an element differed by 0.01 e in the median, and by about 0.3 e at most, in perchlorates, where our DFT code's match a calculation with all the electrons."}, "notes": ["A Bader charge is not an oxidation state: in a salt it's usually smaller, and in an alloy it also counts how the atoms share the space.", "Our own script averages the atoms' charges, and gives any maximum of the density on a bond between two like atoms of a non-metal or metalloid to those atoms.", "Electrons between the atoms, as in an electride, count as an atom's unless the density has a maximum there.", "The remaining notes are on the crystal's structure and ground state.", "r²SCAN puts Eu's filled 4f levels too high, which narrows the gap of a compound of divalent Eu or closes it, and its volume can be 5% too small. It also binds trivalent Eu too weakly, by about 0.6 eV for each Eu atom beyond its usual error, in our test against measurement.", "r²SCAN can choose the wrong magnetic order in a metal."], "caution": "The crystal's structure or ground state is in some doubt; see the notes after the results.", "structure": {"cell": {"a": 3.765, "c": 11.88}, "sites": [["Eu", "2a", 0, 0, 0], ["Ni", "4d", 0, 0.5, 0.25], ["Si", "4e", 0, 0, 0.3546], ["N", "2b", 0, 0, 0.5]], "relaxed_in": "r²SCAN", "starting_structure": "a calculated one, made by putting other elements into a structure from the Materials Project or the Crystallography Open Database and relaxing it with the learned potential PET-OMat"}, "values": {"mean_charges_e": {"Eu": 1.49, "Ni": -0.54, "Si": 0.95, "N": -2.31}, "mean_basin_volumes_Å3": {"Eu": 17.6, "Ni": 14.4, "Si": 11.6, "N": 14.7}}, "ground_state": {"method": "r²SCAN", "program": "our DFT code", "energy_above_hull_meV_per_atom": 6, "magnetic_order": "antiferromagnetic", "kind_of_order_is_decided_in_this_method": false}, "notes_on_the_results": {"notes": ["The remaining notes are on the crystal's structure and ground state.", "The magnetic order is undecided, since the lowest states are too close to rank with confidence."]}, "run_times": {"this_property": ["Our DFT code, r²SCAN single point with Bader charges (12 atoms, 588 k-points, spin-polarised): 71 s on 16 vCPUs (Intel Xeon)."]}}